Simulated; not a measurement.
{"formula": "Nb6Mo5Pt", "space_group": "Immm", "property": "electric field gradients and quadrupole couplings", "method": {"name": "r²SCAN", "program": "dft", "known_error": "These runs use's own PAW data, which differ from the ground state's."}, "notes": ["The gradients are for atoms at rest. Vzz is the tensor's principal value of largest size. A coupling is the size of eQVzz/h, for the isotope's tabulated quadrupole moment Q (Stone, IAEA, INDC(NDS)-0833, 2021). A site's number counts its element's sites in the structure's order.", "Spin–orbit coupling is left out, which can move the gradients at and beside Pt. In our tests it moved some heavy elements' by next to nothing, and Bi's in Bi₂Se₃ by over half.", "We haven't compared a gradient at Pt with measurement, so the known error doesn't cover it."], "caution": "Some of these results are doubtful; see the notes after them.", "values": {"sites": {"Nb1": {"Vzz_1e21_V_per_m2": 0.77, "asymmetry": 0.26, "isotope": "93Nb", "quadrupole_coupling_size_MHz": 5.96, "highest_NQR_line_MHz": 0.988}, "Nb2": {"Vzz_1e21_V_per_m2": -0.87, "asymmetry": 0.23, "isotope": "93Nb", "quadrupole_coupling_size_MHz": 6.74, "highest_NQR_line_MHz": 1.12}, "Mo1": {"Vzz_1e21_V_per_m2": 11.7, "asymmetry": 0.13, "isotope": "95Mo", "quadrupole_coupling_size_MHz": 6.24, "highest_NQR_line_MHz": 1.87}, "Mo2": {"Vzz_1e21_V_per_m2": 0.54, "asymmetry": 0.81, "isotope": "95Mo", "quadrupole_coupling_size_MHz": 0.287, "highest_NQR_line_MHz": 0.078}, "Mo3": {"Vzz_1e21_V_per_m2": -6.05, "asymmetry": 0.1, "isotope": "95Mo", "quadrupole_coupling_size_MHz": 3.22, "highest_NQR_line_MHz": 0.964}, "Pt": {"Vzz_1e21_V_per_m2": 4.65, "asymmetry": 0.21, "Vzz_axis": "along b"}}}, "structure": {"cell": {"a": 4.554, "b": 6.429, "c": 13.652}, "sites": [["Nb", "4g", 0, 0.2417, 0], ["Nb", "8l", 0, 0.2536, 0.3308], ["Mo", "2b", 0, 0.5, 0.5], ["Mo", "4i", 0, 0, 0.1673], ["Mo", "4j", 0.5, 0, 0.3373], ["Pt", "2c", 0.5, 0.5, 0]], "relaxed_in": "r²SCAN", "starting_structure": "a calculated one from the Alexandria database"}, "ground_state": {"method": "r²SCAN", "program": "dft", "energy_above_hull_meV_per_atom": 4, "magnetic_order": "none"}, "notes_on_the_results": {"notes": ["At Pt, a coarser mesh of k-points changes the gradient by 7%.", "By Löwdin's projections in the DFT code, Pt's d orbitals hold 8.76 electrons, and dxy + dx²−y² − (dxz + dyz)/2 − dz² is +0.02, with z along the axis of Vzz. These counts move charge from anions to cations, so they compare only between sites with like neighbours, and to about 0.03 electron. A positive imbalance makes Vzz more positive, but uneven p orbitals, which aren't counted, often outweigh it.", "The gradient at Pt is what is left of large parts that cancel.", "At Nb1, Nb2, Mo1, Mo2 and Mo3, a coarser mesh of k-points may change the gradient by up to a quarter, or by 0.04 × 10²¹ V/m² where it is small.", "Where the asymmetry is near 1, Vzz's sign and axis say little."]}, "run_times": {"this_property": ["r²SCAN single point with electric field gradients (12 atoms, 960 k-points): 2.0 min on 4 vCPUs (Intel Xeon).", "r²SCAN single point with electric field gradients on a coarser k-mesh as a check (12 atoms, 480 k-points): 30 s on 4 vCPUs (Intel Xeon).", "r²SCAN single point (12 atoms, 480 k-points): 14 s on 16 vCPUs (AMD EPYC).", "Together these used 14 vCPU-minutes."]}}